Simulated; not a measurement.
{"formula": "Cs2MnGeCl6", "space_group": "Fm-3m", "property": "magnetic ground state among collinear orders", "method": {"name": "r²SCAN+U+rVV10 (U = 1.7 eV on Mn)", "program": "our DFT code", "known_error": "On oxides and halides with a U in our tests, it told rightly whether a magnet has a net moment or is an antiferromagnet in 158 of 184, missed measured ordered moments by 0.3 μB on average, and gave an order to 10 of 11 that really have none. Its competing phases and elements may have used any of our builds. Put on one zero, their energies agreed within 0.13 meV per atom in nine of ten, but about one magnetic run in fifty ended in another state."}, "notes": ["The moments are spins alone, and a site's is that within a sphere whose radius is about 0.4 of its atom's shortest bond.", "In our tests on five chlorides and bromides, the gap in r²SCAN with a U was up to 1.5 eV too narrow."], "caution": "Some of these results are doubtful; see the notes after them.", "values": {"magnetic_order": "antiferromagnetic", "kind_of_order_is_decided_in_this_method": true, "net_moment_μB_per_formula_unit": 0.0, "site_moments_μB": {"Mn": [4.46, -4.46]}, "list_of_orders": [{"order": "the ground state's order (spins opposed in half of the Mn–Mn pairs at 7.31 Å)", "energy_meV_per_magnetic_atom": -6.6}, {"order": "spins opposed in 2/3 of the Mn–Mn pairs at 7.31 Å", "energy_meV_per_magnetic_atom": -1.2}, {"order": "parallel spins", "energy_meV_per_magnetic_atom": 0}]}, "structure": {"cell": {"a": 10.339}, "sites": [["Cs", "8c", 0.25, 0.25, 0.25], ["Mn", "4a", 0, 0, 0], ["Ge", "4b", 0.5, 0.5, 0.5], ["Cl", "24e", 0.2446, 0, 0]], "relaxed_in": "r²SCAN+U+rVV10 (U = 1.7 eV on Mn)", "starting_structure": "a calculated one from the Open Quantum Materials Database"}, "ground_state": {"method": "r²SCAN+U+rVV10", "program": "our DFT code", "energy_above_hull_meV_per_atom": 21}, "repeats": [{"of": "relaxation and ground state", "report": ["VASP relaxed Cs₂MnGeCl₆ again in r²SCAN+U+rVV10, from our DFT code's structure but with its own starting spins, with VASP's own PAW files. Our DFT code's values are in brackets.", "It has space group Fm-3m, with a = 10.337 Å (10.339 Å), and no atom shifted by more than 0.002 Å within the cell.", "Formation energy: −1.727 eV per atom (−1.735).", "Volume: 27.61 Å³ per atom (27.63).", "Gap: 2.86 eV (2.88).", "Net moment: 0.00 μB per formula unit (0.00).", "Largest site moment: 4.47 μB (4.46).", "VASP's U acts within its atomic spheres, on other orbitals than our DFT code's, so the codes differ more than they would without a U. VASP's fitted energies for Mn and Cl were matched to our DFT code's results, so the formation energies agree partly by construction.", "Magnetism: antiferromagnetic, with no net moment. Spins are opposed in half of the Mn–Mn pairs at 7.31 Å and in all at 10.34 Å. The spins form alternating (111) layers, 6.0 Å apart. The moments within atomic spheres, whose radii are about 0.4 of each atom's shortest bond and so grow with it, are Mn ±4.47 μB. With these spins parallel, the net moment is 5.00 μB per formula unit, which counts the spin outside the spheres too.", "This is the lowest state found from three collinear starts. On the structure relaxed from parallel spins, rougher runs with fewer k-points give the states these energies in meV per Mn, by the share of Mn–Mn pairs that are opposed: this order (half at 7.31 Å), −15.3; 2/3 at 7.31 Å, −0.5; parallel, 0. With the full k-points, and relaxed only where that promised a gain, this state lies 6.9 meV per Mn below parallel spins. Relaxing this order promised next to no gain, so its structure is the one to which the parallel start relaxed."], "run_times": {"this_calculation": ["VASP, r²SCAN+U+rVV10 single point, 5 runs (spin-polarised, light settings): from 3.2 min (10 atoms, 16 k-points) to 13 min (20 atoms, 16 k-points) on 4 vCPUs (Intel Xeon), summing to 34 min.", "VASP, r²SCAN+U+rVV10 single point, 3 runs (spin-polarised): from 3.6 min (10 atoms, 4×4×4 k-mesh) to 39 min (20 atoms, 32 k-points) on 16 vCPUs, summing to 49 min.", "The learned potential PET-OMat, finite-difference Hessian to precondition DFT's relaxation (10 atoms): 11 s on 4 vCPUs (AMD EPYC).", "VASP, r²SCAN+U+rVV10 relaxation (10 atoms, 16 k-points, spin-polarised, 3 steps): 5.9 min on 16 vCPUs (Intel Xeon).", "VASP, r²SCAN+U+rVV10 single point with band energies (20 atoms, 32 k-points, bands at 50 k-points, spin-polarised): 31 min on 16 vCPUs (Intel Xeon).", "Together these used 25 vCPU-hours."]}}], "notes_on_the_results": {"notes": ["By their coarse meshes of k-points, the list's energies can be several meV off.", "Spins are opposed in half of the Mn–Mn pairs at 7.31 Å and in all at 10.34 Å. The spins form alternating (111) layers, 6.0 Å apart. With its spins parallel, the net moment is 5.00 μB per formula unit, which counts the spin outside the spheres too.", "This is the lowest state found from three collinear starts. The list's distances and energies, per Mn, are from rougher runs with fewer k-points, on the structure relaxed from parallel spins. With the full k-points, and relaxed only where that promised a gain, this state lies 6.5 meV per Mn below parallel spins. Relaxing this order promised next to no gain, so its structure is the one to which the parallel start relaxed."]}}